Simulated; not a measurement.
{"formula": "Cu3Mn2O8", "space_group": "P-1", "property": "band gap", "method": {"name": "HSE06, without phonons or spin–orbit coupling", "program": "dft", "known_error": "In our tests on 44 magnetic insulators of 3d metals, HSE06 missed the measured gap, mostly an edge of absorption, by 0.7 eV on average, and was usually too wide."}, "notes": ["Whether the gap is direct is judged in the zone of the magnetic cell, which is twice as large as the crystal's primitive cell and folds its bands.", "Excitations within a partly filled d shell can absorb light far below this gap.", "The remaining notes are on the crystal's structure and ground state.", "r²SCAN binds monovalent Cu in oxides too weakly against divalent Cu and the metal, by about 0.1 eV for each Cu atom in our test against measurement. So it makes Cu₂O unstable against CuO and Cu, though the real one is stable.", "r²SCAN+U can choose the wrong magnetic order, or give one to a crystal that really has none."], "values": {"band_gap_eV": 2.62, "gap_type": "indirect", "least_direct_gap_eV": 2.66, "sizes_of_the_largest_moments_within_atomic_spheres_μB": {"Mn": 1.58, "Cu": 0.74}}, "structure": {"cell": {"a": 5.045, "b": 5.377, "c": 6.392, "alpha": 68.91, "beta": 87.03, "gamma": 68.23}, "sites": [["Cu", "1a", 0, 0, 0], ["Cu", "2i", 0.2639, 0.21, 0.322], ["Mn", "2i", 0.3681, 0.3395, 0.7794], ["O", "2i", 0.1338, 0.6663, 0.6379], ["O", "2i", 0.2205, 0.2055, 0.0274], ["O", "2i", 0.3165, 0.6391, 0.1719], ["O", "2i", 0.3757, 0.1213, 0.6325]], "relaxed_in": "r²SCAN+U (U = 1.7 eV on Mn)", "starting_structure": "a calculated one from the Open Quantum Materials Database"}, "ground_state": {"method": "r²SCAN+U", "program": "dft", "energy_above_hull_meV_per_atom": 200, "band_gap_eV": 0.74, "magnetic_order": "antiferromagnetic"}, "run_times": {"this_property": ["HSE06 single point with band energies (26 atoms, 24 k-points, bands at 9 k-points, spin-polarised): 67 s on 16 vCPUs (AMD EPYC)."]}}